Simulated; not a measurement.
{"formula": "PbS2O3", "space_group": "Pbca", "property": "band gap under pressure", "method": {"name": "r²SCAN+rVV10, from cells of slightly less and more volume with the shape and atoms relaxed, at 0 K", "program": "dft", "known_error": "In our tests of r²SCAN on nine mostly stiff crystals without moments, the gap's dE/d ln V was on average 1.0 eV from the measured one and its dE/dP 7 meV per GPa, though a soft crystal's error per GPa can be many times that."}, "notes": ["Its molecules, chains or layers are only weakly bound to one another, so the modulus, and any slope per GPa, is rough.", "The slopes leave out spin–orbit coupling, which can change them.", "The remaining notes are on the crystal's structure and ground state.", "The gap in r²SCAN+rVV10 is typically 20 to 30% too narrow, by our tests.", "With spin–orbit coupling a gap in r²SCAN+rVV10 is usually too narrow, so it needn't be nearer the real one than the gap without."], "caution": "Some of these results are doubtful; see the notes after them.", "structure": {"cell": {"a": 6.865, "b": 16.061, "c": 7.136}, "sites": [["Pb", "8c", 0.1592, 0.1203, 0.0199], ["S", "8c", 0.1641, 0.1047, 0.4977], ["S", "8c", 0.2014, 0.7071, 0.3863], ["O", "8c", 0.0355, 0.0698, 0.3518], ["O", "8c", 0.0497, 0.1288, 0.663], ["O", "8c", 0.1768, 0.5462, 0.5446]], "relaxed_in": "r²SCAN+rVV10", "starting_structure": "a calculated one from the Materials Project"}, "values": {"gap_slope_with_pressure_meV_per_GPa": 16.7, "gap_slope_with_log_volume_eV": -0.71, "least_direct_gap_slope_with_log_volume_eV": -0.39, "hydrostatic_bulk_modulus_GPa": 42.6}, "ground_state": {"method": "r²SCAN+rVV10", "program": "dft", "energy_above_hull_meV_per_atom": 81, "band_gap_eV": 3.99, "band_gap_with_spin_orbit_eV": 3.4, "magnetic_order": "none"}, "notes_on_the_results": {"notes": ["With 2% less and more volume (steps of 0.02 in ln V), and the shape and atoms relaxed, the pressure changes by +0.91 and −0.79 GPa, which is a bulk modulus of 42.6 GPa. Each 1% of volume changes a by 0.31%, b by 0.34% and c by 0.34%.", "The r²SCAN+rVV10 gap changes by +12 meV when squeezed and by −17 meV when stretched, so dE/d ln V is −0.71 eV and dE/dP is 16.7 meV per GPa.", "The least direct gap changes by +8 meV when squeezed and by −8 meV when stretched, so its dE/d ln V is −0.39 eV and its dE/dP is 9.2 meV per GPa.", "A slope of under 1 eV in the volume is within the method's error, so even its sign is unsure.", "The remaining notes are on the crystal's structure and ground state.", "The ground state's band edges weren't searched for again with spin–orbit coupling, so its gap with that may be too wide."]}, "run_times": {"this_property": ["r²SCAN+rVV10 relaxation in a fixed cell, 6 runs (48 atoms, 60 k-points): from 47 s (1 step) to 2.0 min (7 steps) on 16 vCPUs (Intel Xeon), summing to 7.8 min.", "r²SCAN+rVV10 single point with band energies, 3 runs (48 atoms, 18 k-points, bands at 27 k-points): 27 to 35 s each on 16 vCPUs (Intel Xeon), summing to 92 s.", "Together these used 2.5 vCPU-hours."]}}